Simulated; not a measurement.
{"formula": "Ti4V9Al11", "space_group": "Cmmm", "property": "electric field gradients and quadrupole couplings", "method": {"name": "r²SCAN", "program": "dft", "known_error": "In our tests on 74 crystals, none a known magnet or with a U, 83 quadrupole couplings lay typically 10% from the measured ones, but small ones can be far off, and in four salts with nearly degenerate d orbitals Fe's Mössbauer splittings were mostly 1.6 to 3 times too large."}, "notes": ["The gradients are for atoms at rest. Vzz is the tensor's principal value of largest size. A coupling is the size of eQVzz/h, for the isotope's tabulated quadrupole moment Q (Stone, IAEA, INDC(NDS)-0833, 2021). A site's number counts its element's sites in the structure's order.", "The gradients are those of the magnetic state, whose order, uneven filling of the orbitals or slight distortion can give a site a gradient or an asymmetry that the structure's symmetry forbids. Where it makes a site's atoms differ, the largest is given. An NQR line leaves out the hyperfine field of that order, which would split it.", "The remaining notes are on the crystal's structure and ground state.", "r²SCAN's large moments on V made several metals' volumes over 5% too large in our tests."], "caution": "The crystal's structure or ground state is in some doubt; see the notes after the results.", "values": {"sites": {"Ti": {"Vzz_1e21_V_per_m2": -1.57, "asymmetry": 0.72, "isotope": "49Ti", "quadrupole_coupling_size_MHz": 9.37, "highest_NQR_line_MHz": 1.9}, "V1": {"Vzz_1e21_V_per_m2": -0.72, "asymmetry": 0.55, "isotope": "51V", "quadrupole_coupling_size_MHz": 0.909, "highest_NQR_line_MHz": 0.189}, "V2": {"Vzz_1e21_V_per_m2": 1.58, "asymmetry": 0.06, "isotope": "51V", "quadrupole_coupling_size_MHz": 1.98, "highest_NQR_line_MHz": 0.425}, "V3": {"Vzz_1e21_V_per_m2": 2.02, "asymmetry": 0.19, "isotope": "51V", "quadrupole_coupling_size_MHz": 2.54, "highest_NQR_line_MHz": 0.543}, "Al1": {"Vzz_1e21_V_per_m2": -1.84, "asymmetry": 0.43, "Vzz_axis": "along b", "isotope": "27Al", "quadrupole_coupling_size_MHz": 6.53, "highest_NQR_line_MHz": 1.89}, "Al2": {"Vzz_1e21_V_per_m2": -1.43, "asymmetry": 0.33, "Vzz_axis": "along b", "isotope": "27Al", "quadrupole_coupling_size_MHz": 5.07, "highest_NQR_line_MHz": 1.49}, "Al3": {"Vzz_1e21_V_per_m2": -2.21, "asymmetry": 0.33, "Vzz_axis": "along b", "isotope": "27Al", "quadrupole_coupling_size_MHz": 7.83, "highest_NQR_line_MHz": 2.3}, "Al4": {"Vzz_1e21_V_per_m2": -2.06, "asymmetry": 0.1, "Vzz_axis": "along b", "isotope": "27Al", "quadrupole_coupling_size_MHz": 7.32, "highest_NQR_line_MHz": 2.19}, "Al5": {"Vzz_1e21_V_per_m2": -2.23, "asymmetry": 0.05, "Vzz_axis": "at 79° to its shortest bond (to Al)", "isotope": "27Al", "quadrupole_coupling_size_MHz": 7.91, "highest_NQR_line_MHz": 2.37}}}, "structure": {"cell": {"a": 16.348, "b": 16.269, "c": 2.722}, "sites": [["Ti", "8p", 0.0845, 0.1344, 0], ["V", "2a", 0, 0, 0], ["V", "8p", 0.0861, 0.3808, 0], ["V", "8p", 0.2521, 0.3759, 0], ["Al", "2c", 0.5, 0, 0.5], ["Al", "4h", 0.1527, 0, 0.5], ["Al", "4h", 0.3269, 0, 0.5], ["Al", "4j", 0, 0.26, 0.5], ["Al", "8q", 0.1681, 0.2557, 0.5]], "relaxed_in": "r²SCAN", "starting_structure": "a calculated one from the Alexandria database"}, "ground_state": {"method": "r²SCAN", "program": "dft", "energy_above_hull_meV_per_atom": 93, "magnetic_order": "antiferromagnetic"}, "notes_on_the_results": {"notes": ["By Löwdin's projections, Al3's p orbital along the axis of Vzz holds 0.98 electrons, and the two across it 0.77 each on average; Al4's p orbital along the axis of Vzz holds 0.99 electrons, and the two across it 0.77 each on average; Al5's p orbital along the axis of Vzz holds 0.98 electrons, and the two across it 0.77 each on average. These counts move charge from anions to cations, so they compare only between sites with like neighbours, and to about 0.03 electron. In our tests such counts followed large changes of a gradient, but not always those of about 10%.", "At Ti, V1, V2 and V3, a coarser mesh of k-points may change the gradient by up to a quarter, or by 0.04 × 10²¹ V/m² where it is small.", "The remaining notes are on the crystal's structure and ground state.", "Only some starts reach its moments, and DFT often gives such a metal moments that the real one lacks, so this one's may not be real."]}, "run_times": {"this_property": ["r²SCAN single point with electric field gradients, 2 runs (48 atoms, spin-polarised): 63 s (160 k-points) and 1.8 min (81 k-points) on 16 vCPUs.", "r²SCAN single point (48 atoms, 160 k-points, spin-polarised): 83 s on 16 vCPUs (AMD EPYC).", "Together these used 67 vCPU-minutes."]}}